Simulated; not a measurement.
{"series": "Capture at the (+1/0) level of Ge_Al in α-Al₂O₃, alone and with a neighbouring defect", "what_changes": "the neighbour", "about": "These values are gathered from the members' own records, and the series may have further members that aren't given here. A pair of members is compared in the methods that have both. The methods disagree on it if two put it in opposite orders, each by more than any stated margin, and it's otherwise too close to tell if one is within that margin. Signs are counted likewise. A percentage is null where the mean size is within the margin. Agreement between methods doesn't show that they're right.", "quantities": [{"quantity": "the level above the valence band, in eV", "methods_and_checks": ["DFT, in supercells of 120 to 224 sites, with the screened hybrid HSE06, r²SCAN with 1/ε∞ of exact exchange (DD-r²SCAN), the middle-range hybrid HISS and plain r²SCAN. Each has its own band edges and its own curves, along the line between the two charges' minima. A small v is a vacancy. HSE06's levels passed their lab check, missing 55 measured ones, mostly in Si, Ge and GaN, by 0.13 eV on average (10% of the gap), while HISS's and r²SCAN's failed it. HSE06's differences within a host missed by 0.14 eV, nearly their own mean size, its only three in oxides were about 0.4 eV too shallow, and no gate oxide or silicon nitride was checked."], "members": [{"member": "Ge_Al", "note": "0 is never the stable charge.", "HSE06": 5.95, "DD-r²SCAN": 7.22, "HISS": 6.79, "r²SCAN": 5.09}, {"member": "Ge_Al–v_Al", "note": "Its own record has further notes.", "HSE06": 1.21, "DD-r²SCAN": 2.3, "HISS": 1.76, "r²SCAN": 0.39}, {"member": "Ge_Al–v_O", "HSE06": 5.71, "DD-r²SCAN": 6.86, "HISS": 6.46, "r²SCAN": 4.87}, {"member": "C_Al–Ge_Al", "note": "Its own record has further notes. In C_Al–Ge_Al(+1), C has left its site. In C_Al–Ge_Al(0), C has left its site.", "HSE06": 4.74, "DD-r²SCAN": 5.98, "HISS": 5.51, "r²SCAN": 3.97}, {"member": "C_O–Ge_Al", "HSE06": 2.74, "DD-r²SCAN": 3.87, "HISS": 3.41, "r²SCAN": 2.0}, {"member": "Ge_Al–N_O", "HSE06": 1.97, "DD-r²SCAN": 3.15, "HISS": 2.64}, {"member": "Ge_Al–O_i", "note": "0 is never the stable charge. Its own record has further notes.", "HSE06": 4.11, "DD-r²SCAN": 5.13, "HISS": 4.84, "r²SCAN": 3.12}, {"member": "F_O–Ge_Al", "note": "+1 is never the stable charge.", "HSE06": 4.35, "DD-r²SCAN": 5.53, "HISS": 5.02, "r²SCAN": 3.6}, {"member": "Ge_Al–Mg_Al", "HSE06": 0.21, "DD-r²SCAN": 1.22}, {"member": "Ge_Al–Si_Al", "note": "+1 is never the stable charge. Its own record has further notes.", "HSE06": 4.87, "DD-r²SCAN": 6.07, "HISS": 5.54, "r²SCAN": 4.12}, {"member": "Cl_O–Ge_Al", "note": "+1 is never the stable charge.", "HSE06": 4.47, "DD-r²SCAN": 5.62, "HISS": 5.12, "r²SCAN": 3.73}, {"member": "Ca_Al–Ge_Al", "HSE06": 0.7}, {"member": "Ge_Al–Zn_Al", "note": "Its own record has further notes."}, {"member": "Ga_Al–Ge_Al", "note": "0 is never the stable charge.", "HSE06": 5.99, "DD-r²SCAN": 7.25, "HISS": 6.83, "r²SCAN": 5.13}, {"member": "Ge_Al–Ge_Al", "note": "+1 is never the stable charge.", "HSE06": 4.72, "DD-r²SCAN": 5.94, "HISS": 5.42, "r²SCAN": 3.98}, {"member": "Ge_Al–Y_Al", "note": "0 is never the stable charge.", "HSE06": 6.06, "DD-r²SCAN": 7.26, "HISS": 6.84, "r²SCAN": 5.22}, {"member": "Ge_Al–Zr_Al", "note": "+1 is never the stable charge.", "HSE06": 4.1, "DD-r²SCAN": 5.2, "HISS": 4.72, "r²SCAN": 3.34}, {"member": "Ge_Al–La_Al", "note": "0 is never the stable charge. Its own record has further notes.", "HSE06": 6.18, "DD-r²SCAN": 7.41, "HISS": 7.0, "r²SCAN": 5.33}, {"member": "Ge_Al–Hf_Al", "note": "+1 is never the stable charge.", "HSE06": 4.2, "DD-r²SCAN": 5.31, "HISS": 4.82, "r²SCAN": 3.43}]}, {"quantity": "the mean of the two charges' relaxation energies, in eV", "methods_and_checks": ["DFT, in supercells of 120 to 224 sites, with the screened hybrid HSE06, r²SCAN with 1/ε∞ of exact exchange (DD-r²SCAN), the middle-range hybrid HISS and plain r²SCAN. Each has its own band edges and its own curves, along the line between the two charges' minima. A small v is a vacancy. These missed their lab check: 20 in HSE06, mostly in GaN, were too large by 0.17 eV on average (53% of their mean), as an offset and not a factor, though changes within a host were good to 28%."], "members": [{"member": "Ge_Al", "note": "0 is never the stable charge. r²SCAN's rests on an extended curve.", "HSE06": 2.02, "DD-r²SCAN": 2.25, "HISS": 2.25}, {"member": "Ge_Al–v_Al", "note": "Its own record has further notes. In HSE06, DD-r²SCAN and HISS Ge_Al–v_Al(0) changes its electronic state on the way to the conduction band, probably as its remaining hole hops to the carrier's atom."}, {"member": "Ge_Al–v_O", "HSE06": 1.33, "DD-r²SCAN": 1.51, "HISS": 1.45, "r²SCAN": 1.31}, {"member": "C_Al–Ge_Al", "note": "Its own record has further notes. In C_Al–Ge_Al(+1), C has left its site. In C_Al–Ge_Al(0), C has left its site.", "HSE06": 2.67, "DD-r²SCAN": 2.87, "HISS": 2.86, "r²SCAN": 2.63}, {"member": "C_O–Ge_Al", "HSE06": 1.41, "DD-r²SCAN": 1.52, "HISS": 1.54, "r²SCAN": 1.34}, {"member": "Ge_Al–N_O", "HSE06": 1.47, "DD-r²SCAN": 1.59, "HISS": 1.6, "r²SCAN": 1.36}, {"member": "Ge_Al–O_i", "note": "0 is never the stable charge. Its own record has further notes.", "HSE06": 3.34, "DD-r²SCAN": 3.72, "HISS": 3.71, "r²SCAN": 3.12}, {"member": "F_O–Ge_Al", "note": "+1 is never the stable charge.", "HSE06": 1.77, "DD-r²SCAN": 1.91, "HISS": 1.92, "r²SCAN": 1.71}, {"member": "Ge_Al–Mg_Al", "note": "HSE06's, DD-r²SCAN's and HISS's rest on an extended curve.", "HSE06": 1.3, "DD-r²SCAN": 1.66, "HISS": 1.63}, {"member": "Ge_Al–Si_Al", "note": "+1 is never the stable charge. Its own record has further notes.", "DD-r²SCAN": 1.87, "HISS": 1.88, "r²SCAN": 1.63}, {"member": "Cl_O–Ge_Al", "note": "+1 is never the stable charge.", "HSE06": 1.66, "DD-r²SCAN": 1.83, "r²SCAN": 1.58}, {"member": "Ca_Al–Ge_Al", "note": "HSE06's and r²SCAN's rest on an extended curve.", "HSE06": 1.46, "r²SCAN": 1.0}, {"member": "Ge_Al–Zn_Al", "note": "Its own record has further notes. HSE06's and r²SCAN's rest on an extended curve.", "HISS": 1.2, "r²SCAN": 0.69}, {"member": "Ga_Al–Ge_Al", "note": "0 is never the stable charge. HSE06's and r²SCAN's rest on an extended curve.", "HSE06": 2.04, "DD-r²SCAN": 2.24, "HISS": 2.25, "r²SCAN": 1.97}, {"member": "Ge_Al–Ge_Al", "note": "+1 is never the stable charge.", "HSE06": 1.71, "DD-r²SCAN": 1.89, "HISS": 1.91}, {"member": "Ge_Al–Y_Al", "note": "0 is never the stable charge. HSE06's and r²SCAN's rest on an extended curve.", "HSE06": 2.03, "DD-r²SCAN": 2.45, "HISS": 2.39, "r²SCAN": 1.95}, {"member": "Ge_Al–Zr_Al", "note": "+1 is never the stable charge.", "HSE06": 1.68, "DD-r²SCAN": 1.8, "r²SCAN": 1.6}, {"member": "Ge_Al–La_Al", "note": "0 is never the stable charge. Its own record has further notes. HSE06's and r²SCAN's rest on an extended curve.", "HSE06": 1.98, "DD-r²SCAN": 2.2, "HISS": 2.19, "r²SCAN": 1.89}, {"member": "Ge_Al–Hf_Al", "note": "+1 is never the stable charge.", "HSE06": 1.74, "DD-r²SCAN": 1.85, "HISS": 1.86}]}, {"quantity": "the classical barrier to capturing an electron, in eV, where the level is in the gap and the curves give one under 2.5", "methods_and_checks": ["DFT, in supercells of 120 to 224 sites, with the screened hybrid HSE06, r²SCAN with 1/ε∞ of exact exchange (DD-r²SCAN), the middle-range hybrid HISS and plain r²SCAN. Each has its own band edges and its own curves, along the line between the two charges' minima. A small v is a vacancy. These missed their lab check: half of 16 in HSE06 were 0.12 to 2.3 eV where the measured activation energy is under 0.09, so a high one doesn't show that the real capture is slow."], "members": [{"member": "Ge_Al", "note": "0 is never the stable charge. HSE06's, DD-r²SCAN's, HISS's and r²SCAN's rest on an extended curve.", "HSE06": 0.01, "DD-r²SCAN": 0.07, "HISS": 0.02, "r²SCAN": 0.0}, {"member": "Ge_Al–v_Al", "note": "Its own record has further notes. HSE06's is over 2.5. In HSE06 Ge_Al–v_Al(0) changes its electronic state on the way to the conduction band, probably as its remaining hole hops to the carrier's atom."}, {"member": "Ge_Al–v_O"}, {"member": "C_Al–Ge_Al", "note": "Its own record has further notes. In C_Al–Ge_Al(+1), C has left its site. In C_Al–Ge_Al(0), C has left its site.", "r²SCAN": 0.08}, {"member": "C_O–Ge_Al", "note": "HSE06's is over 2.5. r²SCAN's rests on an extended curve."}, {"member": "Ge_Al–N_O", "note": "HSE06's is over 2.5."}, {"member": "Ge_Al–O_i", "note": "0 is never the stable charge. Its own record has further notes. HSE06's, DD-r²SCAN's, HISS's and r²SCAN's rest on an extended curve.", "HSE06": 0.02, "DD-r²SCAN": 0.0, "HISS": 0.01, "r²SCAN": 0.0}, {"member": "F_O–Ge_Al", "note": "+1 is never the stable charge. DD-r²SCAN's rests on an extended curve."}, {"member": "Ge_Al–Mg_Al", "note": "HSE06's is over 2.5."}, {"member": "Ge_Al–Si_Al", "note": "+1 is never the stable charge. Its own record has further notes. HSE06's and r²SCAN's rest on an extended curve."}, {"member": "Cl_O–Ge_Al", "note": "+1 is never the stable charge."}, {"member": "Ca_Al–Ge_Al", "note": "HSE06's is over 2.5."}, {"member": "Ge_Al–Zn_Al", "note": "Its own record has further notes. HSE06's is over 2.5."}, {"member": "Ga_Al–Ge_Al", "note": "0 is never the stable charge. HSE06's, DD-r²SCAN's, HISS's and r²SCAN's rest on an extended curve.", "HSE06": 0.0, "DD-r²SCAN": 0.07, "HISS": 0.02, "r²SCAN": 0.0}, {"member": "Ge_Al–Ge_Al", "note": "+1 is never the stable charge. HSE06's and r²SCAN's rest on an extended curve."}, {"member": "Ge_Al–Y_Al", "note": "0 is never the stable charge. HSE06's, DD-r²SCAN's, HISS's and r²SCAN's rest on an extended curve.", "HSE06": 0.0, "DD-r²SCAN": 0.07, "HISS": 0.02, "r²SCAN": 0.0}, {"member": "Ge_Al–Zr_Al", "note": "+1 is never the stable charge."}, {"member": "Ge_Al–La_Al", "note": "0 is never the stable charge. Its own record has further notes. HSE06's, DD-r²SCAN's, HISS's and r²SCAN's rest on an extended curve.", "HSE06": 0.0, "DD-r²SCAN": 0.05, "HISS": 0.01, "r²SCAN": 0.0}, {"member": "Ge_Al–Hf_Al", "note": "+1 is never the stable charge. DD-r²SCAN's and HISS's rest on an extended curve."}]}, {"quantity": "the classical barrier to capturing a hole, in eV, where the level is in the gap and the curves give one under 2.5", "methods_and_checks": ["DFT, in supercells of 120 to 224 sites, with the screened hybrid HSE06, r²SCAN with 1/ε∞ of exact exchange (DD-r²SCAN), the middle-range hybrid HISS and plain r²SCAN. Each has its own band edges and its own curves, along the line between the two charges' minima. A small v is a vacancy. These missed their lab check: half of 16 in HSE06 were 0.12 to 2.3 eV where the measured activation energy is under 0.09, so a high one doesn't show that the real capture is slow."], "members": [{"member": "Ge_Al", "note": "0 is never the stable charge. HSE06's is over 2.5."}, {"member": "Ge_Al–v_Al", "note": "Its own record has further notes. DD-r²SCAN's and HISS's rest on an extended curve.", "HSE06": 0.0, "DD-r²SCAN": 0.08, "HISS": 0.0, "r²SCAN": 0.03}, {"member": "Ge_Al–v_O", "note": "HSE06's is over 2.5."}, {"member": "C_Al–Ge_Al", "note": "Its own record has further notes. In C_Al–Ge_Al(+1), C has left its site. In C_Al–Ge_Al(0), C has left its site."}, {"member": "C_O–Ge_Al"}, {"member": "Ge_Al–N_O", "HSE06": 0.06, "r²SCAN": 0.0}, {"member": "Ge_Al–O_i", "note": "0 is never the stable charge. Its own record has further notes.", "r²SCAN": 0.05}, {"member": "F_O–Ge_Al", "note": "+1 is never the stable charge."}, {"member": "Ge_Al–Mg_Al", "note": "HSE06's and DD-r²SCAN's rest on an extended curve.", "DD-r²SCAN": 0.02}, {"member": "Ge_Al–Si_Al", "note": "+1 is never the stable charge. Its own record has further notes."}, {"member": "Cl_O–Ge_Al", "note": "+1 is never the stable charge."}, {"member": "Ca_Al–Ge_Al", "note": "HSE06's, DD-r²SCAN's, HISS's and r²SCAN's rest on an extended curve.", "HSE06": 0.07, "DD-r²SCAN": 0.01, "HISS": 0.04}, {"member": "Ge_Al–Zn_Al", "note": "Its own record has further notes. HSE06's, DD-r²SCAN's and r²SCAN's rest on an extended curve.", "HSE06": 0.04, "DD-r²SCAN": 0.02, "HISS": 0.03, "r²SCAN": 0.08}, {"member": "Ga_Al–Ge_Al", "note": "0 is never the stable charge. HSE06's is over 2.5."}, {"member": "Ge_Al–Ge_Al", "note": "+1 is never the stable charge."}, {"member": "Ge_Al–Y_Al", "note": "0 is never the stable charge. HSE06's is over 2.5."}, {"member": "Ge_Al–Zr_Al", "note": "+1 is never the stable charge."}, {"member": "Ge_Al–La_Al", "note": "0 is never the stable charge. Its own record has further notes. HSE06's is over 2.5."}, {"member": "Ge_Al–Hf_Al", "note": "+1 is never the stable charge."}]}]}